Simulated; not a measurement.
{"formula": "Cu2NpBr6", "space_group": "P2_1/c", "property": "a calculation that gave no result", "of": {"calculation": "harmonic phonons", "settings": {"functional": "r2SCAN", "listed": true}}, "method": {"name": "harmonic phonons, for the crystal as relaxed in r²SCAN+rVV10", "program": "dft"}, "notes": ["The remaining notes are on the crystal's structure and ground state.", "r²SCAN binds monovalent Cu in halides too weakly against divalent Cu and the metal, by 0.3 to 0.5 eV for each Cu atom in our tests against measurement. So it makes the real CuCl, CuBr and CuI unstable, and halides with less Cu too stable.", "A partly filled 5f shell has several states in r²SCAN, and a calculation can end in one that is up to 0.1 eV per atom above the lowest, with another gap and another ranking of the magnetic orders.", "The ground state's moments on neptunium are the spins alone, without the orbital moments that spin–orbit coupling brings. The real moments on neptunium, and their order, may be quite different, or they may vanish.", "r²SCAN puts the filled 5f levels of neptunium too high and the empty ones too low, so the real gap may be much wider than r²SCAN's, as it was by 1.5 to 2 eV in our tests of three dioxides.", "r²SCAN+rVV10 can choose the wrong magnetic order, or give one to a crystal that really has none."], "caution": "The crystal's structure or ground state is in some doubt; see the notes after the results.", "structure": {"cell": {"a": 6.521, "b": 6.738, "c": 13.401, "beta": 117.89}, "sites": [["Cu", "4e", 0.5446, 0.0972, 0.1004], ["Np", "2a", 0, 0, 0], ["Br", "4e", 0.063, 0.6808, 0.3282], ["Br", "4e", 0.2525, 0.172, 0.4949], ["Br", "4e", 0.4084, 0.6757, 0.6625]], "relaxed_in": "r²SCAN+rVV10", "starting_structure": "a calculated one from the Alexandria database"}, "ground_state": {"method": "r²SCAN+rVV10", "program": "dft", "energy_above_hull_meV_per_atom": 17, "magnetic_order": "antiferromagnetic", "kind_of_order_is_decided_in_this_method": false}, "notes_on_the_results": {"notes": ["No spectrum is given, since one of its calculations didn't finish.", "The remaining notes are on the crystal's structure and ground state.", "The crystal's relaxation moved far from the starting structure.", "The magnetic order is undecided, since the lowest states are too close to rank with confidence.", "The gap depends on the order: in r²SCAN+rVV10 and on the same k-points, another state, with a net moment of 3.0 μB per formula unit, has a gap that is 0.09 eV narrower."]}, "run_times": {"this_calculation": ["r²SCAN+rVV10 single point, 54 runs (spin-polarised): from 15 min (36 atoms, 32 k-points) to 3.3 h (72 atoms, 16 k-points) on 16 vCPUs, summing to 62 h.", "r²SCAN+rVV10 single point, 2 runs (36 atoms, 32 k-points, spin-polarised): 27 to 31 min each on 32 vCPUs.", "r²SCAN+rVV10 single point, with its SCF unconverged, 17 runs (72 atoms, 16 k-points, spin-polarised): 96 min to 3.3 h each on 16 vCPUs, summing to 41 h.", "r²SCAN+rVV10 single point, unfinished (72 atoms, 16 k-points, spin-polarised): 5.0 h on 16 vCPUs (Intel Xeon).", "Together these used 1755 vCPU-hours."]}}